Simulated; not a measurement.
{"formula": "K2NaPuO5", "space_group": "Immm", "property": "refractive index and optical absorption", "method": {"name": "r²SCAN by independent particles, moved to HSE06's gap, without excitons, local fields, phonons or spin–orbit coupling", "program": "dft", "known_error": "We have no test on magnets, and in our tests on 54 other crystals with direct gaps over 1.2 eV, it missed the refractive index measured below the gap by 3% on average."}, "notes": ["Spin–orbit coupling, which is left out, splits a partly filled f shell, and may change the gap and this spectrum markedly.", "The onsets share the error of HSE06's gap. We have no test on such magnets, and in our tests on four magnetic dioxides of actinides HSE06 missed the measured gap by 0.3 eV on average.", "The remaining notes are on the crystal's structure and ground state.", "A partly filled 5f shell has several states in r²SCAN, and a calculation can end in one that is up to 0.1 eV per atom above the lowest, with another gap and another ranking of the magnetic orders.", "r²SCAN puts the filled 5f levels of plutonium too high and the empty ones too low, so the real gap may be much wider than r²SCAN's, as it was by 1.5 to 2 eV in our tests of three dioxides.", "With spin–orbit coupling a gap in r²SCAN is usually too narrow, so it needn't be nearer the real one than the gap without.", "r²SCAN can choose the wrong magnetic order, or give one to a crystal that really has none."], "caution": "The crystal's structure or ground state is in some doubt; see the notes after the results.", "values": {"refractive_index_at_long_wavelengths": 1.91, "electronic_permittivity": 3.65, "refractive_index_at_589_nm": 2.0, "refractive_index_at_589_nm_by_polarisation": {"along a": 2.01, "along b": 1.99, "along c": 1.99}, "birefringence_at_long_wavelengths": 0.024, "birefringence_at_589_nm": 0.021, "abbe_number": 13, "onset_of_direct_absorption_at_1_per_μm_eV": 3.42, "onset_above_band_gap_eV": 0.23, "onset_of_direct_absorption_at_10_per_μm_eV": 3.64, "direct_absorption_at_589_nm_per_μm": 0, "efficiency_of_an_ideal_solar_cell_0.5_μm_thick_by_direct_absorption_percent": 1.8}, "structure": {"cell": {"a": 4.256, "b": 5.862, "c": 12.452}, "sites": [["K", "4i", 0, 0, 0.2797], ["Na", "2b", 0, 0.5, 0.5], ["Pu", "2d", 0.5, 0, 0.5], ["O", "2c", 0.5, 0.5, 0], ["O", "8l", 0, 0.2693, 0.1105]], "relaxed_in": "r²SCAN", "starting_structure": "a calculated one from the Alexandria database"}, "ground_state": {"method": "r²SCAN", "program": "dft", "energy_above_hull_meV_per_atom": 68, "magnetic_order": "antiferromagnetic"}, "notes_on_the_results": {"notes": ["Every transition is moved up by 1.33 eV, which makes the least direct gap 3.22 eV, as in HSE06. The band gap in HSE06 is 3.19 eV, and without phonons nothing is absorbed between the two.", "The transition across r²SCAN's least direct gap is forbidden or nearly so: its Kane energy 2|p|²/m is under 0.01 eV. No transition at that point up to 3.0 eV higher has a mean Kane energy of 1 eV.", "Some polarisation reaches 1 per μm at 3.39 eV, and at 3.49 eV all of them do, a spread of 0.10 eV. By axis, it is first reached at 3.39 eV along a, 3.41 eV along b and 3.49 eV along c.", "Up to 10 eV, the mean ε₂, smoothed, has 5 peaks, of which the lowest in energy and the most prominent are 4.5 at 3.8 eV, 6.5 at 7.3 eV, 4.1 at 8.4 eV and 3.2 at 9.1 eV.", "Sunlight (AM1.5G) offers 1.1 mA/cm² above the band gap of 3.19 eV, of which a film 500 nm thick on a mirror, with no reflection at its front, absorbs 0.7. With only the radiative loss of a perfect absorber with that gap, a film's efficiency would be 1.8%.", "In a magnet one shift for all transitions is crude, and those within an ion's own shell, which colour many such crystals, are missing. With Pu, spin–orbit coupling could lower the edge by as much as 1.2 eV. If p, d or f levels of Pu form a band edge, spin–orbit coupling mixes them, which can brighten a weak or forbidden transition, though not one that parity forbids, and can shrink the spread between polarisations. r²SCAN misplaces the f levels of Pu, so the transitions from or to them are unreliable.", "The remaining notes are on the crystal's structure and ground state.", "The ground state's moments on plutonium are the spins alone, without the orbital moments that spin–orbit coupling brings. The real moments on plutonium, and their order, may be quite different, or they may vanish."]}, "run_times": {"this_property": ["HSE06 single point with band energies, 2 runs (18 atoms, 3×3×3 k-mesh, bands at 5 k-points, spin-polarised): 2.1 to 12 min each on 16 vCPUs (AMD EPYC).", "PBEsol+U single point, 2 runs (18 atoms, 8 k-points, spin-polarised): 7 to 8 s each on 4 vCPUs (AMD EPYC).", "PBEsol+U search for the lowest filling of the orbitals (18 atoms, 8 k-points, spin-polarised, light settings): 6 s on 4 vCPUs (AMD EPYC).", "r²SCAN single point with independent-particle optics, 2 runs (18 atoms, 150 k-points, spin-polarised): 19 s (1 k-point for the optics, 52 empty bands) and 5.7 min (87 empty bands) on 16 vCPUs (AMD EPYC).", "Together these used 5.3 vCPU-hours."]}}